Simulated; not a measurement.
{"material": "amorphous SiO₂/largely crystalline HfO₂ with an oxide layer of 50% Dy and 50% Y", "family": "dipole layers between amorphous silica and largely crystalline hafnia", "design": {"dopant": "Dy", "codopant": "Y", "share": 50}, "added_cations_1e14_per_cm2": {"Dy": 3.63, "Y": 3.63}, "method": "Learned potentials made this structure. NEP89 quenched the two films, and PET-MAD relaxed them, and then, with every mass set to 25 u, melted the middle of the stack at 5000 K, held it at 3200 K for 4.5 ps, cooled it to 1400 K in 9 ps and then to 100 K, and relaxed it. r²SCAN in our DFT code at 500 eV (PAW, Γ point, dipole correction) then relaxed it for up to 12 steps, towards 0.12 eV/Å. Atoms tagged 0 stayed where the potentials put them, and those tagged 2 moved as one body. The undoped stacks' and crystalline oxides' values were calculated beforehand in our DFT code, with the same PAW files. A threshold shift is the vacuum step of a blank, which is the same stack with a layer of HfO₂, less this stack's. The learned potential is poor for open 4f shells, so it melted Y in place of Dy, and only the DFT relaxation tells the two apart. There Dy is trivalent, with its 4f electrons held in the core, so their levels are left out of the gap.", "check_against_measurements": "This method missed its check: for six elements, differences between mean shifts were 0.32 V off, where 0.25 was allowed and predicting no change gives 0.44. That supports a large change's direction, and not its size. The other quantities are unchecked. Measured with Dy alone, in other stacks: about −0.25 V from a 1 nm cap, of which an unknown share reached the interface (Van Elshocht et al., Journal of Vacuum Science and Technology B 27, 209, 2009). Measured with Y alone, in other stacks: −0.14 V for 0.1 nm of its oxide, and −0.22 V for 0.7 nm (Zheng et al., IEEE Transactions on Electron Devices, 2022).", "limits": "There is no silicon channel, gate metal or fixed charge, and the layer was put at the interface by hand. The potentials have no explicit long-range electrostatics. PET-MAD's energies favour large dipoles more than r²SCAN's do, so it probably exaggerates differences between layers. The slab's free faces can set its gap. The melt's height is fixed by an assumed volume for each oxide, which the added thickness mostly repeats.", "note": "This is one small glass. Its step scatters from glass to glass by 0.6 to 1.2 V, depending on the layer, so only the mean of many is a prediction. A state's shares are as our DFT code divides it among the atoms, and another division would give other shares.", "caution": "Some of these results are doubtful; see the notes after them.", "zero_of_the_shifts": "The blank only adds HfO₂ to HfO₂, which should shift nothing, yet its vacuum step lies 0.26 ± 0.05 V from that of the stack with no layer, for an unknown cause. So the zero of these shifts is unsure by about that much, and those from the blank were mostly more negative than the measured ones.", "threshold_shift_of_all_cells_V": {"mean": -0.301, "standard_error": 0.07, "cells": 128, "mean_from_the_stack_with_no_layer": -0.036}, "r2SCAN": {"vacuum_step_hafnia_less_silica_eV": -1.726, "slab_gap_eV": 3.853, "highest_filled_state_shares": {"Si": 0.03, "O": 0.95, "Hf": 0.0, "Dy": 0.0, "Y": 0.01}, "lowest_empty_state_shares": {"Si": 0.02, "O": 0.5, "Hf": 0.39, "Dy": 0.01, "Y": 0.07}, "threshold_shift_V": 0.125, "largest_force_left_eV_per_angstrom": 0.064, "dopants": {"Dy": {"effective_coordination_number": 5.21, "oxygen_bond_angstrom": 2.248, "share_of_its_oxygens_on_Si": 0.38, "share_of_its_oxygens_on_Hf": 0.67}, "Y": {"effective_coordination_number": 5.59, "oxygen_bond_angstrom": 2.254, "share_of_its_oxygens_on_Si": 0.57, "share_of_its_oxygens_on_Hf": 0.52}}, "Si_O_Si_bridges": 39, "oxygens_on_one_Si": 17, "O_O_bonds": 0}, "structure_from_the_learned_potentials": {"cell_angstrom": [10.5, 10.5, 29.0], "elements": "Si Si Si Si O Si O O O O O O O O Si O Si O O O O Si Si O Si O Si Si O Si O Si O O Si O O Si Si O Si O O O Si O Si O O O O O O O O Si O O O Si O O O O O O Si O O O Si O O O O Hf Hf Hf O O Hf O Hf O Hf O O Hf O O Hf Hf O O Hf Hf O O Hf Hf O O O O Hf O O Hf O Hf O O Hf O O O O O O O Hf O O O O Hf Hf O O O O O Hf Hf O O O O O O O O Hf Hf O Dy O O Y O O Y O Dy Y Dy O O O O Y O O Dy", "tags": "10110101010010101001100110010000001010010001110011011111001011010101111012222222211112211112212111111122111221212121221211121121221112221212222211111111111111111111", "positions_angstrom": [[5.47, 1.12, 10.83], [0.029, 0.477, 6.176], [6.097, 1.652, 16.735], [1.316, 1.013, 9.824], [0.359, 4.674, 5.537], [9.259, 4.326, 11.047], [9.82, 3.483, 7.559], [1.788, 4.044, 12.566], [0.684, 6.24, 7.747], [6.971, 1.133, 11.5], [0.181, 1.954, 5.525], [3.672, 9.9, 7.829], [0.669, 10.058, 9.425], [10.15, 7.222, 5.548], [4.422, 3.897, 9.5], [7.643, 7.976, 5.626], [10.258, 6.291, 9.125], [6.54, 6.491, 7.424], [8.519, 3.264, 5.256], [5.472, 0.138, 9.538], [7.912, 5.134, 16.342], [5.299, 6.483, 8.436], [2.772, 0.63, 7.227], [2.265, 2.078, 14.576], [8.244, 10.454, 11.385], [7.267, 3.893, 7.479], [9.726, 9.904, 8.697], [2.074, 7.354, 13.058], [4.418, 3.445, 7.928], [9.18, 8.419, 6.053], [9.658, 9.838, 5.377], [4.358, 3.107, 6.357], [4.987, 6.878, 5.345], [2.139, 1.494, 8.455], [1.89, 4.917, 11.212], [1.559, 10.446, 6.385], [4.514, 0.39, 11.959], [0.732, 6.16, 6.117], [6.57, 6.749, 5.836], [5.308, 8.012, 8.968], [3.713, 6.039, 6.008], [9.44, 8.628, 7.672], [3.912, 6.239, 7.612], [7.507, 1.369, 15.947], [4.505, 9.391, 9.117], [8.559, 6.391, 14.268], [8.556, 4.02, 8.434], [9.779, 0.637, 7.621], [5.022, 2.641, 10.4], [10.178, 7.514, 10.108], [2.232, 6.563, 5.615], [0.334, 4.988, 10.367], [5.338, 5.272, 9.533], [7.829, 9.049, 11.998], [8.519, 3.387, 9.909], [3.216, 9.919, 11.661], [7.074, 5.351, 5.186], [8.817, 5.601, 8.756], [0.525, 2.21, 10.458], [9.993, 3.36, 5.948], [2.78, 8.863, 12.809], [2.082, 0.543, 11.296], [3.708, 4.437, 5.66], [9.522, 3.447, 12.342], [3.584, 1.677, 6.268], [2.236, 6.448, 11.668], [7.146, 3.866, 5.854], [2.97, 4.319, 10.137], [3.469, 9.087, 10.314], [8.587, 10.247, 9.793], [7.262, 5.524, 14.827], [5.812, 2.971, 5.624], [0.719, 2.855, 19.794], [0.738, 6.652, 23.762], [7.742, 6.652, 23.754], [4.241, 0.033, 22.284], [5.991, 2.698, 23.384], [7.741, 0.035, 22.286], [5.991, 4.168, 21.992], [9.493, 6.697, 21.799], [9.49, 2.698, 23.391], [7.726, 7.988, 19.818], [4.189, 9.46, 18.408], [6.19, 2.951, 17.749], [9.632, 1.579, 16.369], [5.992, 6.696, 21.799], [9.492, 4.169, 22.0], [4.135, 4.398, 18.249], [0.672, 8.06, 19.875], [4.226, 5.554, 20.117], [2.874, 0.835, 16.032], [7.742, 5.283, 22.281], [7.737, 3.846, 23.812], [2.458, 5.59, 18.314], [0.741, 5.285, 22.287], [7.732, 4.422, 18.313], [4.318, 2.836, 19.69], [7.668, 0.316, 20.133], [0.82, 4.34, 18.336], [2.505, 1.769, 19.657], [0.781, 4.835, 16.236], [9.575, 2.98, 17.805], [2.488, 1.449, 21.802], [2.49, 9.421, 22.0], [9.491, 1.68, 19.704], [0.752, 0.368, 20.08], [2.719, 0.473, 18.116], [0.739, 0.036, 22.287], [5.993, 1.446, 21.801], [5.925, 6.91, 19.694], [2.487, 6.7, 21.803], [9.553, 5.524, 18.23], [4.241, 5.284, 22.283], [7.752, 5.507, 20.099], [4.243, 6.65, 23.757], [5.753, 8.201, 17.91], [9.49, 9.42, 21.995], [4.242, 3.843, 23.81], [4.333, 0.296, 20.105], [5.992, 9.418, 21.995], [6.033, 1.687, 19.735], [5.94, 0.472, 17.951], [9.509, 8.113, 17.672], [0.74, 1.403, 23.762], [4.725, 1.733, 15.945], [9.51, 6.939, 19.699], [2.491, 2.697, 23.387], [9.317, 0.391, 18.111], [7.739, 9.094, 23.812], [0.738, 9.095, 23.813], [2.58, 8.255, 18.082], [3.982, 4.956, 16.303], [2.451, 6.993, 19.744], [2.49, 7.948, 23.388], [4.242, 9.092, 23.811], [0.741, 3.846, 23.814], [5.957, 5.466, 18.258], [7.741, 1.403, 23.761], [4.243, 8.1, 19.978], [4.24, 1.401, 23.756], [2.491, 4.17, 21.998], [9.49, 1.449, 21.805], [5.991, 7.946, 23.384], [9.49, 7.947, 23.385], [9.309, 0.703, 12.338], [2.428, 4.316, 14.881], [2.872, 6.598, 14.28], [0.789, 0.436, 16.331], [9.77, 6.399, 16.07], [2.463, 3.052, 17.912], [3.802, 9.554, 16.165], [0.685, 1.994, 12.688], [7.773, 2.852, 19.738], [7.95, 2.378, 13.422], [7.681, 9.397, 18.259], [0.74, 9.566, 18.23], [0.528, 7.5, 13.474], [9.779, 2.224, 14.573], [8.426, 5.601, 11.436], [6.065, 6.588, 14.985], [9.175, 7.403, 12.216], [6.958, 4.13, 14.089], [0.72, 5.529, 20.145], [4.329, 7.162, 15.881]]}, "structure_after_r2SCAN": {"cell_angstrom": [10.5, 10.5, 29.0], "elements": "Si Si Si Si O Si O O O O O O O O Si O Si O O O O Si Si O Si O Si Si O Si O Si O O Si O O Si Si O Si O O O Si O Si O O O O O O O O Si O O O Si O O O O O O Si O O O Si O O O O Hf Hf Hf O O Hf O Hf O Hf O O Hf O O Hf Hf O O Hf Hf O O Hf Hf O O O O Hf O O Hf O Hf O O Hf O O O O O O O Hf O O O O Hf Hf O O O O O Hf Hf O O O O O O O O Hf Hf O Dy O O Y O O Y O Dy Y Dy O O O O Y O O Dy", "tags": "10110101010010101001100110010000001010010001110011011111001011010101111012222222211112211112212111111122111221212121221211121121221112221212222211111111111111111111", "positions_angstrom": [[5.43, 1.145, 10.82], [0.029, 0.477, 6.176], [6.244, 1.534, 16.307], [1.283, 1.03, 9.776], [0.359, 4.674, 5.537], [9.213, 4.409, 10.987], [9.82, 3.483, 7.559], [1.808, 4.106, 12.415], [0.684, 6.24, 7.747], [6.944, 1.157, 11.459], [0.181, 1.954, 5.525], [3.672, 9.9, 7.829], [0.657, 10.058, 9.431], [10.15, 7.222, 5.548], [4.419, 3.922, 9.477], [7.643, 7.976, 5.626], [10.247, 6.316, 9.093], [6.54, 6.491, 7.424], [8.519, 3.264, 5.256], [5.449, 0.152, 9.539], [8.053, 5.035, 15.939], [5.299, 6.483, 8.436], [2.772, 0.63, 7.227], [2.392, 2.007, 14.216], [8.211, 10.483, 11.33], [7.267, 3.893, 7.479], [9.726, 9.904, 8.697], [2.051, 7.369, 12.96], [4.418, 3.445, 7.928], [9.18, 8.419, 6.053], [9.658, 9.838, 5.377], [4.358, 3.107, 6.357], [4.987, 6.878, 5.345], [2.139, 1.494, 8.455], [1.868, 4.994, 11.082], [1.559, 10.446, 6.385], [4.483, 0.404, 11.951], [0.732, 6.16, 6.117], [6.57, 6.749, 5.836], [5.305, 8.012, 8.977], [3.713, 6.039, 6.008], [9.44, 8.628, 7.672], [3.912, 6.239, 7.612], [7.652, 1.264, 15.507], [4.502, 9.392, 9.112], [8.605, 6.377, 13.956], [8.556, 4.02, 8.434], [9.779, 0.637, 7.621], [4.965, 2.664, 10.412], [10.169, 7.575, 10.033], [2.232, 6.563, 5.615], [0.312, 5.046, 10.292], [5.361, 5.272, 9.532], [7.779, 9.102, 11.976], [8.476, 3.403, 9.908], [3.177, 9.958, 11.62], [7.074, 5.351, 5.186], [8.817, 5.601, 8.756], [0.476, 2.242, 10.347], [9.993, 3.36, 5.948], [2.667, 8.92, 12.757], [2.078, 0.597, 11.223], [3.708, 4.437, 5.66], [9.538, 3.559, 12.272], [3.584, 1.677, 6.268], [2.152, 6.542, 11.526], [7.146, 3.866, 5.854], [2.953, 4.4, 10.028], [3.459, 9.097, 10.306], [8.55, 10.248, 9.749], [7.313, 5.51, 14.503], [5.812, 2.971, 5.624], [0.914, 2.726, 19.348], [0.919, 6.528, 23.302], [7.922, 6.527, 23.295], [4.422, -0.092, 21.824], [6.171, 2.573, 22.925], [7.921, -0.09, 21.826], [6.171, 4.044, 21.532], [9.673, 6.572, 21.339], [9.67, 2.572, 22.932], [7.909, 7.858, 19.362], [4.364, 9.354, 17.998], [6.378, 2.825, 17.315], [9.784, 1.411, 15.988], [6.172, 6.571, 21.339], [9.672, 4.044, 21.541], [4.337, 4.272, 17.818], [0.861, 7.929, 19.419], [4.403, 5.433, 19.672], [3.026, 0.736, 15.621], [7.922, 5.158, 21.822], [7.917, 3.72, 23.352], [2.648, 5.45, 17.878], [0.922, 5.16, 21.828], [7.924, 4.305, 17.872], [4.502, 2.696, 19.239], [7.829, 0.18, 19.678], [1.005, 4.217, 17.882], [2.685, 1.646, 19.21], [0.973, 4.718, 15.832], [9.761, 2.822, 17.393], [2.668, 1.324, 21.342], [2.67, 9.296, 21.541], [9.684, 1.551, 19.266], [0.936, 0.233, 19.627], [2.866, 0.331, 17.688], [0.919, -0.09, 21.828], [6.173, 1.321, 21.342], [6.105, 6.796, 19.25], [2.667, 6.575, 21.344], [9.746, 5.387, 17.775], [4.421, 5.159, 21.823], [7.956, 5.385, 19.654], [4.423, 6.525, 23.298], [5.915, 8.087, 17.502], [9.67, 9.295, 21.536], [4.422, 3.718, 23.35], [4.508, 0.171, 19.661], [6.172, 9.293, 21.535], [6.235, 1.568, 19.289], [6.107, 0.349, 17.499], [9.691, 7.976, 17.24], [0.92, 1.278, 23.303], [4.881, 1.645, 15.508], [9.696, 6.807, 19.233], [2.671, 2.572, 22.928], [9.5, 0.227, 17.713], [7.92, 8.969, 23.352], [0.918, 8.97, 23.353], [2.785, 8.104, 17.615], [4.218, 4.868, 15.916], [2.632, 6.86, 19.292], [2.67, 7.823, 22.929], [4.422, 8.967, 23.352], [0.921, 3.721, 23.355], [6.149, 5.338, 17.85], [7.921, 1.278, 23.301], [4.408, 7.983, 19.552], [4.42, 1.276, 23.297], [2.671, 4.045, 21.539], [9.67, 1.324, 21.345], [6.171, 7.821, 22.925], [9.67, 7.822, 22.925], [9.319, 0.732, 12.227], [2.647, 4.218, 14.561], [2.94, 6.565, 14.058], [0.944, 0.281, 15.874], [9.989, 6.312, 15.589], [2.652, 2.908, 17.434], [3.984, 9.476, 15.757], [0.707, 2.068, 12.538], [7.961, 2.722, 19.304], [7.976, 2.394, 13.273], [7.858, 9.25, 17.8], [0.924, 9.421, 17.78], [0.527, 7.442, 13.497], [9.89, 2.317, 14.342], [8.391, 5.7, 11.312], [6.166, 6.614, 14.682], [9.172, 7.486, 12.081], [6.916, 4.158, 13.738], [0.903, 5.404, 19.692], [4.419, 7.132, 15.588]]}, "notes_on_the_results": {"known_limit": "Where our DFT code holds a lanthanide's 4f shell in the core, it uses pslibrary's PAW files with an added f projector. That projector was set by agreement with VASP, so a repeat in VASP isn't wholly independent. "}, "run_times": ["melt and quench of 2 cells with the learned potential PET-MAD, 64 runs (164 atoms): 2,441 to 5,552 s each on 4 vCPUs (AMD EPYC, Intel Xeon).", "r²SCAN relaxation in our DFT code, 128 runs (164 atoms): 108 to 2,228 s each on 16 vCPUs (AMD EPYC, Intel Xeon).", "HSE06 single point in our DFT code, 4 runs (164 atoms): 458 to 1,429 s each on 16 vCPUs (AMD EPYC, Intel Xeon)."]}